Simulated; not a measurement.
{"formula": "Ag6GeO4(SO4)", "space_group": "I4_1/amd", "property": "core-level shift in X-ray photoemission", "of": {"line": "S 2p", "reference": "2H-TaS₂, in space group 194"}, "method": {"name": "r²SCAN without spin–orbit coupling, with a core electron lifted to the Fermi level on one atom in a supercell of 128 atoms, and the valence electrons relaxed (ΔSCF). Our own script subtracts the reference crystal's result", "program": "VASP 6.6.1", "known_error": "In our tests on 43 lines of metals it missed the measured shifts by 0.3 eV on average, and Pd's and Pt's in intermetallics were about 0.6 too high."}, "notes": ["A positive shift is a higher binding energy than the reference's. The initial-state part is from the level's depth in the ground state, and the screening part is positive where the hole is screened less well than in the reference. Satellites, vibrations and surfaces are left out.", "The level's depth is from the crystal's own cell, and the screening part from two runs of the supercell with the same settings, with the hole and without. There the hole's atom is a species of its own, and the others may have softer PAW files.", "The reference was calculated at its measured structure.", "The remaining notes are on the crystal's structure and ground state.", "r²SCAN puts Cu's and Ag's filled d levels too high, so such a compound's gap is typically 0.8 to 1.5 eV too narrow, and can close."], "caution": "Some of these results are doubtful; see the notes after them.", "values": {"binding_energy_from_the_fermi_level_eV": 168.07, "binding_energy_shift_eV": 7.26, "initial_state_part_eV": 5.54, "screening_part_eV": 1.72, "counted_from": "the Fermi level", "reference_counted_from": "the Fermi level"}, "structure": {"origin_choice": 2, "cell": {"a": 6.981, "c": 18.296}, "sites": [["Ag", "8e", 0, 0.25, 0.1076], ["Ag", "16f", 0.2096, 0, 0], ["Ge", "4a", 0, 0.75, 0.125], ["S", "4b", 0, 0.25, 0.375], ["O", "16h", 0, 0.0413, 0.8209], ["O", "16h", 0, 0.0758, 0.4217]], "relaxed_in": "r²SCAN", "starting_structure": "a measured one from the Crystallography Open Database"}, "ground_state": {"method": "r²SCAN", "program": "our DFT code", "energy_above_hull_meV_per_atom": 0, "magnetic_order": "none"}, "notes_on_the_results": {"notes": ["The supercell has few carriers with which to screen the hole, and its Fermi level rises by 0.2 eV, so the energy may be too high by up to that much.", "Where S is bonded to oxygen or fluorine, as here, its line is less sure than usual. In our test of a sulfate, a second code's shift was 0.85 eV smaller than VASP's."]}, "run_times": {"this_property": ["VASP, r²SCAN ground state with its core levels, 2 runs: 26 s (6 atoms, 900 k-points) and 7.0 min (32 atoms, 200 k-points) on 16 vCPUs.", "VASP, r²SCAN ΔSCF core-level binding energy from a ground state and a core-hole run, 2 runs: 13 min (54 atoms, 48 k-points) and 40 min (128 atoms, 18 k-points) on 16 vCPUs (Intel Xeon).", "Together these used 16 vCPU-hours.", "Its runs, timed or not, include those on its reference."]}}